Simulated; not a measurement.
{"formula": "Ca6PdO8", "space_group": "Fm-3m", "property": "large polarons", "method": {"name": "r²SCAN, by Fröhlich's model and Feynman's solution of it, from the band masses, the Born charges and the vibrations at Γ", "program": "dft", "known_error": "In our tests on six simple semiconductors and halides, the electrons' coupling lay within 20% of the value that follows from measurements in five (listed by Devreese, arXiv:cond-mat/0004497) and was half of it in CuCl (whose measured phonon we took from memory), and holes, edges of d or f bands and compounds of Pb, Bi or Po weren't tested."}, "notes": ["Masses are in electron masses, at the polar phonons' energy from each band edge, and α is the Fröhlich coupling. The model leaves out short-range forces, which can trap a carrier whatever its α.", "The remaining notes are on the crystal's structure and ground state.", "In our tests on compounds of Rh, Ir, Pd, Pt or Au with oxygen or a halogen, the gap in r²SCAN was typically 30 to 50% narrower than HSE06's, which may itself be too wide."], "values": {"electron_frohlich_coupling": 2.47, "electron_polaron_binding_meV": 160, "electron_polaron_mass_m_e": 1.6, "hole_frohlich_coupling": 4.34, "hole_polaron_binding_meV": 290, "hole_polaron_mass_m_e": null, "mean_longitudinal_polar_phonon_meV": 63}, "structure": {"cell": {"a": 9.435}, "sites": [["Ca", "24d", 0, 0.25, 0.25], ["Pd", "4a", 0, 0, 0], ["O", "8c", 0.25, 0.25, 0.25], ["O", "24e", 0.2195, 0, 0]], "relaxed_in": "r²SCAN", "starting_structure": "a guess, made by putting other elements into another crystal's structure, and relaxing or resizing it with learned potentials"}, "ground_state": {"method": "r²SCAN", "program": "dft", "energy_above_hull_meV_per_atom": 0, "magnetic_order": "none"}, "notes_on_the_results": {"notes": ["ε∞ is 3.83 and ε₀ is 11.0, and 1/ε∞ − 1/ε₀, as a mean over directions, is 0.170. The longitudinal polar modes that screen most lie between 50 and 71 meV.", "Electrons, at X: the conductivity mass is 1.0, and α uses ⟨√m⟩² = 0.95. Summed over the polar modes, α is 2.47, and with a mean phonon of 63 meV the length √(ħ/2mω) is 8.0 Å. The polaron is bound by 160 meV, and its mass is 1.6.", "Holes, at X: the conductivity mass is 2.7, and α uses ⟨√m⟩² = 2.9, over 2 bands. Summed over the polar modes, α is 4.34, and with a mean phonon of 63 meV the length √(ħ/2mω) is 4.6 Å. The polaron is bound by 290 meV, and its mass is 12. With the band's anisotropy, the coupling adds to the polaron's mass, to first order, as α = 6.27 would in a round band. The bands' mixing, which is left out, would make the polaron heavier. By direction and band, the masses run from about 1.3 to 26 or more, so one mass stands for them only roughly. The polaron's mass counts as no value, since at so strong a coupling it rises steeply with any error in α, and the carrier may trap itself.", "Each band within 0.12 eV of an edge is calculated out to 0.4 Å⁻¹ from it, and interpolated smoothly between the calculated directions. The conductivity mass is from the carriers' mean squared speed in those bands, by Boltzmann's weights. Their kT is set to two fifths of the phonons' energy, so that a parabolic band's current would be carried at that energy.", "For the coupling and the range of masses, a band is taken as a parabola in each direction, which understates α and the polaron's mass where it flattens further out. Where it doesn't reach the phonons' energy, the parabola is fitted where it comes nearest to that, and is rough. In the coupling, a split-off band counts by its Boltzmann factor at 300 K, or is left out if it's over 0.04 eV away and flat in some direction. A polaron's mass is the conductivity mass times the factor that Feynman's whole solution gives for the ellipsoid that best fits its band."]}, "run_times": {"this_property": ["r²SCAN DFPT Γ-point phonons, permittivity and Born charges with their ground state (15 atoms, 4×4×4 k-mesh, further k-points of its own for the field's response): 25 s on 16 vCPUs (AMD EPYC).", "r²SCAN single point with band energies (15 atoms, 4×4×4 k-mesh, bands at 56 k-points): 16 s on 4 vCPUs (AMD EPYC).", "Together these used 7.7 vCPU-minutes."]}}